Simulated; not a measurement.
{"formula": "In3AlAs4", "space_group": "P-43m", "property": "a dopant's or impurity's charge states, levels and formation energy", "of": {"defect": "Ge on Al's site"}, "series": ["Guests on Al's site in In3AlAs4 (P-43m)", "Ge on Al's site in different crystals"], "results": {"r²SCAN+rVV10": {"method": {"name": "r²SCAN+rVV10 supercell at one k-point, searched from several starting structures in PBEsol, corrected for its size, and set against HSE06's band edges, with the energies of the states that are stable or nearly so from a larger supercell of 96 atoms at four k-points", "program": "VASP 6.6.1 for the supercells and the alignment of the band edges, and our DFT code for the host's permittivities, gap in HSE06 and competing phases, with our own scripts for the search, the relaxations and the size correction", "known_error": "As it's run here, 16 levels of single donors were 0.12 eV from measured ones on average, or 39% of their mean depth. It gave no value for 4 more, which may be the harder ones. The tests of the method as it's run here weren't blind: the calculation, and our rules for which values count, were refined after results on those cases had been seen, though nothing was fitted to them. With earlier builds and no larger supercell, a blind test missed our pass mark on 20 donors, whose depths were 0.15 eV from measured ones on average (75% of the mean depth). Formation energies were checked only for 8 interstitial 3d metals in Si, and were 0.43 eV (16%) from measured ones on average, and mostly too low.", "formation_energies": "They are VASP's, all shifted by under 0.01 eV, which is our DFT code's difference from it on single points at a charge of +1, each with its own elements. That is because VASP's PAW files here are lighter."}, "values": {"host_band_gap_in_HSE06_eV": 1.04, "stable_charges": [1, 0], "transition_levels": [{"charges": "+1/0", "rests_on": "a hydrogen-like model with r²SCAN's band mass", "above_valence_band_eV": 1.03, "below_conduction_band_eV": 0.0, "kind": "shallow donor"}], "formation_energy_with_fermi_level_at_valence_band_top_eV": {"+1": -0.37, "0": 0.66}, "formation_energy_with_fermi_level_in_mid_gap_eV": 0.15, "growth_for_these_energies": {"favours_the_defect": "most", "chemical_potentials_from_elements_at_0_K_eV": {"Ge": 0.0, "Al": -1.1}, "in_equilibrium_with": ["the phases into which the crystal would decompose, in its place", "solid GeAs from the Materials Project", "solid AlAs from the Materials Project"]}}, "bader_charges": {"method": "Bader's partition of r²SCAN+rVV10's density in our DFT code, on VASP's structures and spins, in units of e. They are usually much smaller than formal charges.", "by_the_cell's_charge": {"+1": {"guest": 0.57, "atom_that_it_replaces": 2.08, "nearest_neighbours": [{"element": "As", "count": 4, "mean_charge": -0.7, "in_the_perfect_crystal": -1.15}]}}}, "second_code": {"method": "Our DFT code repeated the stable states in r²SCAN+rVV10 as single points on VASP's structures and spins, with its own PAW files and its own energies of the elements. It then searched each for a lower electronic state, with the spin free and the atoms held. The structures, the band edges, any change in a larger supercell and any hydrogen-like estimate are taken from the first calculation, so those aren't checked.", "formation_energy_from_the_elements_in_mid_gap": {"VASP_eV": 1.25, "dft_eV": 1.25, "difference_as_percent": 0.2}, "search_by_charge": {"+1": "It found no state more than 0.05 eV lower."}}}, "HSE06": {"method": {"name": "HSE06 supercell at one k-point, with the atoms relaxed from where r²SCAN+rVV10 left them after a search in PBEsol, and corrected for its size, with r²SCAN+rVV10's changes of energy in a larger supercell of 96 atoms at four k-points", "program": "Our DFT code, after the semilocal runs in VASP 6.6.1, with our own scripts for the search, the relaxations and the size correction", "known_error": "As it's run here, 19 levels of single donors were 0.10 eV from measured ones on average, or 32% of their mean depth. It gave no value for 1 more, which may be the harder ones. The tests of the method as it's run here weren't blind: the calculation, and our rules for which values count, were refined after results on those cases had been seen, though nothing was fitted to them. With an earlier build of VASP, no larger supercell and the atoms held, a blind test missed our pass mark on 20 donors, whose depths were 0.13 eV from measured ones on average (59% of the mean depth)."}, "values": {"host_band_gap_eV": 1.04, "stable_charges": [1, 0], "transition_levels": [{"charges": "+1/0", "rests_on": "a hydrogen-like model with r²SCAN's band mass", "above_valence_band_eV": 1.04, "below_conduction_band_eV": 0.0, "kind": "shallow donor"}]}}, "DD-RSH-CAM": {"method": {"name": "DD-RSH-CAM supercell at one k-point, with the atoms relaxed from where r²SCAN+rVV10 left them after a search in PBEsol, and corrected for its size, with r²SCAN+rVV10's changes of energy in a larger supercell of 96 atoms at four k-points", "program": "Our DFT code, after the semilocal runs in VASP 6.6.1, with our own scripts for the search, the relaxations and the size correction", "known_error": "As it's run here, 20 levels of single donors were 0.15 eV from measured ones on average, or 50% of their mean depth, and mostly too deep. The tests of the method as it's run here weren't blind: the calculation, and our rules for which values count, were refined after results on those cases had been seen, though nothing was fitted to them. With an earlier build of VASP, no larger supercell and the atoms held, a blind test missed our pass mark on 17 donors, whose depths were 0.19 eV from measured ones on average (79% of the mean depth)."}, "values": {"host_band_gap_eV": 1.15, "stable_charges": [1, 0], "transition_levels": [{"charges": "+1/0", "rests_on": "a hydrogen-like model with r²SCAN's band mass", "above_valence_band_eV": 1.15, "below_conduction_band_eV": 0.0, "kind": "shallow donor"}]}}}, "agreement": "The functionals r²SCAN+rVV10, HSE06 and DD-RSH-CAM agree that this defect can turn positive (a donor level), and that it is stable at a charge of +1 and 0. A level counts here however deep it is, and needn't dope the crystal. The one level that can be compared is (+1/0): r²SCAN+rVV10, HSE06 and DD-RSH-CAM make it shallow by the same hydrogen-like model, and differ by 1% of the gap. These results aren't independent: the hybrids start from r²SCAN+rVV10's structures and spins, or from each other's, and try no other charge, and r²SCAN+rVV10 takes HSE06's band edges.", "formation_energy_from_the_elements_in_mid_gap": {"about": "The guest comes from its element at 0 K, and any atom that it replaces returns to its own, so no compound limits their chemical potentials. The Fermi level is in the middle of HSE06's gap, and each method has its own lowest charge there. The elements have r²SCAN's structures and magnetic orders in each method, but for weak moments and moves worth under 0.05 eV, and any change that r²SCAN found in a larger supercell is added in each. Unless it's noted otherwise, the r²SCAN and rev-vdW-DF2 values are VASP's, shifted by our DFT code's difference from it on single points in r²SCAN. The HSE06 value comes from the same code and supercells as its levels, with no dispersion forces. The rev-vdW-DF2 value comes from single points in VASP on r²SCAN's structures and spins, at each charge within 0.5 eV of the lowest in r²SCAN. HSE06's and rev-vdW-DF2's formation energies haven't been checked against measurements.", "r²SCAN+rVV10": {"program": "VASP, shifted towards our DFT code", "charge": 1, "energy_eV": 1.25}, "HSE06": {"program": "our DFT code", "charge": 1, "energy_eV": 1.22, "by_charge_with_fermi_level_at_valence_band_top_eV": {"+1": 0.7}}, "rev-vdW-DF2": {"program": "VASP, shifted towards our DFT code", "charge": 1, "energy_eV": 1.09}, "agreement": {"on_the_sign": "they agree", "spread_eV": 0.16, "spread_as_percent_of_the_mean_size": 13}}, "explaining_quantities": {"about": "These are for the first supercell, and the charges that came out stable, except those whose energy is only an estimate. Each functional relaxes from the last one's structure, and stops once it's predicted to gain under 8 meV more (16 in r²SCAN, after its first step), so distances may be a few hundredths of an Å off its own minimum, or still the last one's. One k-point can split bonds that should be equal, by as much as 6% for a soft centre in a narrow gap, and so a splitting of that size doesn't show a real distortion. A guest's move off its site may be false too. Orbitals are Kohn–Sham ones at the supercell's one k-point, which misses the band edges, and count from that functional's own valence-band top with no correction for the cell's charge, so they aren't transition levels. The nearest atoms needn't all be bonded.", "host_band_edges_on_r²SCAN+rVV10's_structure_with_the_mean_potentials_aligned": {"r²SCAN+rVV10": {"valence_band_top_eV": 0.0, "conduction_band_bottom_eV": 0.74}, "HSE06": {"valence_band_top_eV": -0.17, "conduction_band_bottom_eV": 0.87}}, "host_static_permittivity_in_r²SCAN_principal_values": [13.6, 13.6, 13.6], "r²SCAN+rVV10": {"moments_and_shares": "within VASP's atomic spheres", "nearest_atoms_of_the_replaced_atom_Å": {"As": [2.48, 2.48, 2.48, 2.48]}, "by_charge": {"+1": {"no_atom_moved_in_this_functional": true, "nearest_atoms_Å": {"As": [2.48, 2.48, 2.48, 2.48]}, "guest_off_its_site_Å": 0.01, "largest_move_of_a_host_atom_Å": 0.05, "the_cell's_moment_μB": 0, "highest_filled_orbital": {"eV": -0.52, "percent_on_the_guest": 0}, "lowest_empty_orbital": {"eV": 1.47, "percent_on_the_guest": 25}}}}, "HSE06": {"moments_and_shares": "Hirshfeld's and Voronoi's, in our DFT code", "nearest_atoms_of_the_replaced_atom_Å": {"As": [2.48, 2.48, 2.48, 2.48]}, "by_charge": {"+1": {"no_atom_moved_in_this_functional": true, "nearest_atoms_Å": {"As": [2.48, 2.48, 2.48, 2.48]}, "guest_off_its_site_Å": 0.01, "largest_move_of_a_host_atom_Å": 0.05, "the_cell's_moment_μB": 0, "highest_filled_orbital": {"eV": -0.57, "percent_on_the_guest": 0}, "lowest_empty_orbital": {"eV": 1.87, "percent_on_the_guest": 14}}}}, "DD-RSH-CAM": {"moments_and_shares": "Hirshfeld's and Voronoi's, in our DFT code", "nearest_atoms_of_the_replaced_atom_Å": {"As": [2.48, 2.48, 2.48, 2.48]}, "by_charge": {"+1": {"no_atom_moved_in_this_functional": true, "nearest_atoms_Å": {"As": [2.48, 2.48, 2.48, 2.48]}, "guest_off_its_site_Å": 0.01, "largest_move_of_a_host_atom_Å": 0.05, "the_cell's_moment_μB": 0, "highest_filled_orbital": {"eV": -0.56, "percent_on_the_guest": 0}, "lowest_empty_orbital": {"eV": 1.96, "percent_on_the_guest": 14}}}}}, "structure": {"host": {"relaxed_in": "r²SCAN+rVV10", "relaxed_by": "our DFT code", "cell": {"a": 5.973}, "sites": [["In", "3c", 0, 0.5, 0.5], ["Al", "1a", 0, 0, 0], ["As", "4e", 0.2392, 0.2392, 0.2392]], "starting_structure": "an ordered model of a disordered alloy, made by putting other elements into a structure from the Materials Project or the Crystallography Open Database and relaxing it with the learned potential PET-OMat"}, "defect_in_r²SCAN+rVV10": {"supercell_vectors_Å": [[-5.973, -5.973, 5.973], [-5.973, 5.973, 5.973], [-5.973, 0.0, -11.945]], "the_16_nearest_atoms_from_the_guest_by_charge_Å": {"+1": [["As", -1.43, -1.42, 1.43], ["As", -1.43, 1.43, -1.43], ["As", 1.43, 1.43, 1.43], ["As", 1.44, -1.42, -1.44], ["In", 0.05, -2.98, 2.99], ["In", -0.04, -2.97, -2.99], ["In", -2.99, -2.98, -0.04], ["In", 2.99, -2.98, 0.04], ["In", -3.0, 2.99, 0.02], ["In", 3.0, 2.99, -0.03], ["In", -2.99, 0.05, 3.0], ["In", -0.02, 3.0, 2.99], ["In", 0.03, 3.0, -3.0], ["In", -3.0, -0.03, -3.0], ["In", 3.0, -0.03, 3.0], ["In", 3.0, 0.04, -3.0]]}}}, "notes": {"on all the methods": ["Charges from +1 to −1 were calculated, in a supercell of 48 atoms whose images lie 10.3 Å apart. There, at one mean-value k-point, away from Γ, VASP relaxed 20 defect structures with PBEsol, and then, with r²SCAN+rVV10, the best at each charge that the defect held. A relaxation stops, often at its first step in the second functional, once it is predicted to gain under 4 meV more in the first or 8 meV in the second (16 after its first step), and that gain is counted. One that runs out of steps may have up to 50 meV left. The size correction (after Kumagai and Oba) uses a static permittivity of 13.6. Of the structures in PBEsol, 8 began from random distortions, at charges of +1 and 0. Where PBEsol left other forms near the best there, the lowest few were relaxed in r²SCAN+rVV10 too. Last, one in PBEsol began from the best structure of a nearby charge. That stage found no clearly lower state that is counted.", "At a charge of +1, it has 4 As at 2.48 Å, where Al had 4 As at 2.47 Å.", "Only the nearest neighbours are listed, so longer bonds may be left out.", "Every value leaves out spin–orbit coupling, which in r²SCAN+rVV10 narrows the host's gap by 0.10 eV (14%).", "The host was relaxed with its symmetry kept. On a coarser k-mesh that both codes took, VASP's gap with the supercell's PAW files differs from our DFT code's in HSE06 by −0.013 eV (−1.3%), and in DD-RSH-CAM by −0.074 eV (−6.4%). The conduction-band bottom is set by our DFT code's gap, so depths below it from VASP's cells would change by as much against VASP's own.", "DD-RSH-CAM's share of exact exchange comes from the electronic permittivity in r²SCAN, and wasn't made self-consistent. Fitted to the screening in the random-phase approximation on r²SCAN's bands, its inverse range is 1.17 Å⁻¹.", "The search can still miss a lower structure. In 91 settled defects of a random sample, twelve further random starting structures at each charge that they held lowered the least energy at some Fermi level by over 0.1 eV in 11, in r²SCAN's first supercell. The median of those falls was 0.4 eV (17% of the gap), and the largest 1.9 eV. Counting unstable charges too, 27 of 424 states fell by over 0.1 eV. This record's values include no such further random structures.", "To scale any error here, 0.1 eV is 9.6% of this crystal's gap in HSE06. The tests and other runs of ours that the methods' notes cite mostly used earlier builds of the programs."], "on r²SCAN+rVV10": ["Aligned by the mean electrostatic potential, HSE06's valence-band top lies 0.17 eV below r²SCAN+rVV10's, and its conduction-band bottom 0.13 eV above r²SCAN+rVV10's, whose gap is 0.74 eV with the supercell's settings. Unless it is said below, a deep level stays put while those edges move, so its depth changes by that edge's shift.", "With r²SCAN+rVV10, VASP also relaxed the states that are stable or nearly so in a larger supercell, of 96 atoms whose images lie 14.6 Å apart, and corrected them likewise. That changed their energies by +0.02 eV at +1. In that cell they and the perfect crystal were last relaxed with four k-points in place of one, which by itself changed their energies by up to 0.01 eV. The results include those changes, while the structures are the first cell's. Any other charge takes the change of the nearest one that was repeated. Counting from the valence-band top, the first cell alone gave (+1/0) shallow, under 0.01 eV from the conduction-band bottom by a hydrogen-like model.", "The level (+1/0) is shallow: no deeper state of its electron was found by a search that began in PBEsol, and a hydrogen-like model with a calculated band mass of 0.076 free-electron masses binds it by under 0.01 eV.", "These energies put the crystal 8 meV per atom above its competing phases of other formulas, which is within the functional's error, so it is taken as level with them, which narrows the chemical potentials' range or fixes them.", "With the Fermi level at the valence-band top, the formation energy is 2.73 eV at a charge of −1. By these runs that charge is never stable, and in a larger cell the defect may not keep it.", "With the Fermi level less than 0.37 eV above the valence-band top its energy is below zero, so it would form until it had pushed the Fermi level back.", "The chemical potentials rest on energies at 0 K in r²SCAN+rVV10, by our DFT code, of the elements, the host and any competing phases, each relaxed within its symmetry and searched for lower magnetic states in small cells. Those phases were picked from lists of known and predicted crystals by earlier calculations and learned potentials' estimates, so one may have been missed. Unmeasured cells that seem to be only the host with a little of the guest weren't counted.", "The formation energy depends only on the difference between the two chemical potentials, and other pairs may give the same."], "on HSE06": ["Our DFT code then relaxed the perfect cell and three of the defect's structures in HSE06, on the same lattice but without dispersion forces. The perfect cell's atoms hardly moved. The valence-band top and the gap of 1.04 eV are HSE06's by our DFT code for the crystal's own cell, whose atoms were relaxed likewise, but on a k-mesh and with its symmetry kept. That hardly changed the gap.", "At each structure's end our DFT code searched for a lower electronic state, with the net spin free. The atoms were held in that search, so it can miss a state that is lower only once they have moved. For the states that count it found none more than 0.03 eV lower.", "With r²SCAN+rVV10, VASP also relaxed the states that are stable or nearly so in a larger supercell, of 96 atoms whose images lie 14.6 Å apart, and corrected them likewise. That changed their energies by +0.02 eV at +1. In that cell they and the perfect crystal were last relaxed with four k-points in place of one, which by itself changed their energies by up to 0.01 eV. HSE06 wasn't run in that cell, and its energies at those charges are given the same changes. Any other charge takes the change of the nearest one that was repeated.", "As the Fermi level rises through the gap, the defect's charge goes from +1 to 0. (+1/0) is shallow: no deeper state of its electron was found, and a hydrogen-like model with a calculated band mass of 0.076 free-electron masses binds it by under 0.01 eV. No negative state was found to be stable in the gap.", "Counting from the valence-band top, the study from r²SCAN+rVV10's energies, in the same gap, has (+1/0) shallow, under 0.01 eV from the conduction-band bottom by a hydrogen-like model.", "The defect's own relaxation in HSE06 gained 0.00 eV at +1, 0.00 eV at 0 and 0.01 eV at −1.", "A shallow level's depth isn't the hybrid's own, since the model takes the mass and permittivity that the study in r²SCAN used."], "on DD-RSH-CAM": ["Our DFT code then relaxed the perfect cell and three of the defect's structures in DD-RSH-CAM, on the same lattice but without dispersion forces. The perfect cell's atoms hardly moved. The valence-band top and the gap of 1.15 eV are DD-RSH-CAM's by our DFT code for the crystal's own cell, whose atoms were relaxed likewise, but on a k-mesh and with its symmetry kept. That hardly changed the gap. DD-RSH-CAM's share of exact exchange falls from 100% at short range to 9% at long range, which is the inverse of the crystal's electronic permittivity, and is half way between at 0.4 Å.", "At each structure's end our DFT code searched for a lower electronic state, with the net spin free. The atoms were held in that search, so it can miss a state that is lower only once they have moved. For the states that count it found none more than 0.03 eV lower.", "With r²SCAN+rVV10, VASP also relaxed the states that are stable or nearly so in a larger supercell, of 96 atoms whose images lie 14.6 Å apart, and corrected them likewise. That changed their energies by +0.02 eV at +1. In that cell they and the perfect crystal were last relaxed with four k-points in place of one, which by itself changed their energies by up to 0.01 eV. DD-RSH-CAM wasn't run in that cell, and its energies at those charges are given the same changes. Any other charge takes the change of the nearest one that was repeated.", "As the Fermi level rises through the gap, the defect's charge goes from +1 to 0. (+1/0) is shallow: no deeper state of its electron was found, and a hydrogen-like model with a calculated band mass of 0.076 free-electron masses binds it by under 0.01 eV. No negative state was found to be stable in the gap.", "Counting from the valence-band top, the study from r²SCAN+rVV10's energies, in HSE06's gap of 1.0 eV, has (+1/0) shallow, under 0.01 eV from the conduction-band bottom by a hydrogen-like model.", "The defect's own relaxation in DD-RSH-CAM gained 0.00 eV at +1, 0.00 eV at 0 and 0.01 eV at −1.", "A shallow level's depth isn't the hybrid's own, since the model takes the mass and permittivity that the study in r²SCAN used."]}, "run_times": ["HSE06 single point, with a search for lower states, in our DFT code (48 atoms): 138 s on 8 vCPUs (AMD EPYC).", "HSE06 relaxation, with a search for lower states, in our DFT code, 4 runs (48 atoms): 60 to 645 s each on 8 vCPUs (AMD EPYC, Intel Xeon).", "HSE06 band edges of the host in our DFT code (8 atoms): 7 s on 16 vCPUs (AMD EPYC).", "HSE06 relaxation of the host's own cell in our DFT code (8 atoms): 22 s on 8 vCPUs (Intel Xeon).", "HSE06 band edges of the host in our DFT code (8 atoms): 18 s on 8 vCPUs (AMD EPYC).", "DD-RSH-CAM single point, with a search for lower states, in our DFT code (48 atoms): 179 s on 8 vCPUs (AMD EPYC).", "DD-RSH-CAM relaxation, with a search for lower states, in our DFT code, 4 runs (48 atoms): 82 to 1,036 s each on 8 vCPUs (AMD EPYC, Intel Xeon).", "DD-RSH-CAM band edges of the host in our DFT code (8 atoms): 8 s on 16 vCPUs (AMD EPYC).", "DD-RSH-CAM relaxation of the host's own cell in our DFT code (8 atoms): 57 s on 8 vCPUs (Intel Xeon).", "DD-RSH-CAM band edges of the host in our DFT code (8 atoms): 63 s on 8 vCPUs (Intel Xeon).", "HSE06 single point of a reference in our DFT code, 2 runs (1 to 2 atoms): 11 to 16 s each on 8 vCPUs (AMD EPYC).", "r²SCAN+rVV10 single point, with a search for lower states, in our DFT code, 2 runs (48 atoms): 31 to 58 s each on 8 vCPUs (AMD EPYC, Intel Xeon).", "r²SCAN+rVV10 single point of a reference in our DFT code, 2 runs (1 to 2 atoms): 4 to 8 s each on 8 vCPUs (AMD EPYC, Intel Xeon)."]}